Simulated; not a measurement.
{"formula": "In2Si2O7", "space_group": "C2/m", "property": "point defect", "of": {"defect": "Cl on O's site", "site": ["O", "2c", 0, 0, 0.5]}, "method": {"name": "HSE06 supercell at one k-point, with the atoms held where r²SCAN left them after a search in PBEsol, and corrected for its size", "program": "VASP 6.6.1, with our DFT code for the band gap and the permittivities, and pydefect 0.10.1 for the correction", "known_error": "Twenty donors' levels were 0.13 eV from measured ones on average, but the eight deeper than 0.1 eV were 0.3 off and the worst 1.2."}, "notes": ["Charges from +1 to −1 were calculated, in a supercell of 88 atoms whose images lie 10.3 Å apart. There, at one mean-value k-point, away from Γ, VASP relaxed nine defect structures with PBEsol, and then, with r²SCAN, the best at each charge that the defect held. A relaxation stops, often at its first step in the second functional, once it is predicted to gain under 4 meV more in the first or 8 meV in the second, and that gain is counted. One that runs out of steps may have up to 50 meV left. The size correction (after Kumagai and Oba) uses a static permittivity of 7.6 to 10.3 by axis. Of three sites it is on the one that is lowest at a charge of +1, by 0.16 and 0.85 eV in PBEsol. Its other charges were started only there, and on another site its levels may differ.", "Only the nearest neighbours are listed, so longer bonds may be left out.", "The remaining notes are on the crystal's structure and ground state.", "The gap in r²SCAN is typically 20 to 30% too narrow, by our tests."], "caution": "Some of these results are doubtful; see the notes after them.", "values": {"host_band_gap_eV": 4.71, "stable_charges": [1, 0], "further_charges_may_be_stable": true, "transition_levels": [{"charges": "+1/0", "above_valence_band_eV": 4.64, "below_conduction_band_eV": 0.07, "kind": "shallow donor"}]}, "structure": {"cell": {"a": 6.65, "b": 8.634, "c": 4.711, "beta": 102.82}, "sites": [["In", "4g", 0, 0.3078, 0], ["Si", "4i", 0.2201, 0, 0.4101], ["O", "2c", 0, 0, 0.5], ["O", "4i", 0.3897, 0, 0.7171], ["O", "8j", 0.2348, 0.1557, 0.2186]], "relaxed_in": "r²SCAN", "starting_structure": "a measured one from the Crystallography Open Database"}, "ground_state": {"method": "r²SCAN", "program": "our DFT code", "energy_above_hull_meV_per_atom": 0, "magnetic_order": "none"}, "notes_on_the_results": {"notes": ["VASP then ran HSE06 on three of the defect's structures and on the perfect cell, with the atoms held. Those are the states that were stable in r²SCAN or might become so, and the hybrid hasn't tested any other charge. The valence-band top is the perfect cell's highest level, moved by r²SCAN's step from its k-point to the true top, and the gap of 4.7 eV is HSE06's by our DFT code.", "As the Fermi level rises through the gap, the defect's charge goes from +1 to 0. (+1/0) is shallow: no deeper state of its electron was found, and a hydrogen-like model with a calculated band mass of 0.38 free-electron masses binds it by roughly 0.07 eV. No negative state was found to be stable in the gap.", "Counting from the valence-band top, the study from r²SCAN's energies, in the same gap, has (+1/0) shallow, about 0.07 eV from the conduction-band bottom by a hydrogen-like model.", "At a charge of +1, it has 2 Si at 2.35 Å and 5 O at 2.71 to 2.84 Å, where O had 2 Si at 1.61 Å and 5 O at 2.57 to 2.63 Å, and 2 Si atoms have moved 0.7 Å away from the defect's site.", "At a charge of −1 the extra electrons spread widely from each of the search's usual starting structures that settled in PBEsol, whose conduction band lies too low. So three distorted starting structures were relaxed again at a k-point where that band lies 0.86 eV higher. The lowest structure that kept those electrons localised wasn't the best at that charge back at the usual k-point. A DX centre isn't ruled out.", "These further numbers aren't settled. Another state at a charge of 0 isn't counted, since some of the charge is in a band. If it is counted, then by HSE06's own states, at +1 and 0, (+1/0) lies 0.40 eV inside the conduction band. The energy of so spread an electron depends on the cell. At its one k-point, the perfect crystal's lowest empty level lies 0.64 eV above the conduction-band bottom, and the electron gains up to 0.12 eV by exchange with itself.", "A shallow level's depth isn't the hybrid's own, since the model takes its mass and permittivity from the study in r²SCAN. HSE06 often makes so wide a gap too narrow, by a few tenths of an eV or, in the widest, by over 2 eV, so levels may lie further from one edge or both than is given, and one just inside the true gap may be missed."]}, "run_times": {"this_property": ["Our DFT code, r²SCAN single point (11 atoms, 80 k-points): 7 s on 4 vCPUs (AMD EPYC).", "Our DFT code, HSE06 single point with band energies (11 atoms, 48 k-points, bands at 3 k-points): 27 s on 16 vCPUs (AMD EPYC).", "Our DFT code, r²SCAN single point with band energies (11 atoms, 144 k-points, bands at 4 k-points): 11 s on 4 vCPUs (AMD EPYC).", "Our DFT code, r²SCAN DFPT Γ-point phonons, permittivity and Born charges with their ground state (11 atoms, 80 k-points, further k-points of its own for the field's response): 21 s on 16 vCPUs (AMD EPYC).", "pydefect, finite-size charge corrections, 16 runs: 2 to 4 s each on 4 vCPUs (AMD EPYC), summing to 40 s.", "Its runs, timed or not, include those on the perfect crystal, and the semilocal search for the defect's structures."]}}